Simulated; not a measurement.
{"formula": "Ca6FeN5", "space_group": "P6_3/mcm", "property": "effective masses", "method": {"name": "r²SCAN without spin–orbit coupling or phonons, as the bare bands' conductivity masses, averaged over each edge's carriers at 300 K", "program": "The DFT code and BoltzTraP2 26.3.1", "known_error": "We have no test on magnets or on bands as narrow as its electrons' and holes', whose masses depend strongly on the functional, and whose real carriers often hop as small polarons."}, "notes": ["A carrier's mass is the harmonic mean over directions.", "The distance to the next band is the least at one k-point, among the states within 0.1 eV of the edge.", "The masses are averaged over magnetic domains.", "The moments are held in their order, which a real crystal may have lost at 300 K. Another order, even of nearly the same energy, can halve or double a heavy mass.", "Values are capped at 50 mₑ. A heavier mass is only rough, and the interpolation's noise can make it far too light.", "The calculated cell is nearly 2 copies of a smaller one. That folds the bands, so the next band can be the same one, brought from another wavevector.", "The remaining notes are on the crystal's structure and ground state.", "r²SCAN can choose the wrong magnetic order, or give one to a crystal that really has none."], "caution": "Some of these results are doubtful; see the notes after them.", "structure": {"cell": {"a": 6.211, "c": 12.182}, "sites": [["Ca", "12k", 0.3994, 0, 0.1207], ["Fe", "2a", 0, 0, 0.25], ["N", "4d", "1/3", "2/3", 0], ["N", "6g", 0.7122, 0, 0.25]], "relaxed_in": "r²SCAN", "starting_structure": "a calculated one from the Materials Project"}, "values": {"electron_mass_mₑ": 3.6, "electron_masses_by_direction_mₑ": {"in the ab plane": 2.4, "along c": "over 50"}, "electron_density_of_states_mass_mₑ": 6.1, "effective_density_of_conduction_states_at_300_K_per_cm3": 3.8e+20, "distance_to_the_next_conduction_band_of_its_spin_eV": 0.0, "hole_mass_mₑ": 5.5, "hole_masses_by_direction_mₑ": {"in the ab plane": 3.7, "along c": "over 50"}, "hole_density_of_states_mass_mₑ": 6.4, "effective_density_of_valence_states_at_300_K_per_cm3": 4.1e+20, "distance_to_the_next_valence_band_of_its_spin_eV": 0.04}, "ground_state": {"method": "r²SCAN", "program": "dft", "energy_above_hull_meV_per_atom": 0, "magnetic_order": "antiferromagnetic"}, "notes_on_the_results": {"notes": ["Electrons: 2.39 mₑ in the ab plane and 540 along c, with a harmonic mean of 3.58. Their density-of-states mass, with all bands and valleys, is 6.08 mₑ. At the edge's own wavevector, the next band of its spin lies 0.16 eV higher. Among the states within 0.1 eV of the edge, that vertical distance falls to zero.", "Holes: 3.68 mₑ in the ab plane and 1000 along c, with a harmonic mean of 5.51. Their density-of-states mass, with all bands and valleys, is 6.42 mₑ. At the edge's own wavevector, the next band of its spin lies 0.11 eV lower. Among the states within 0.1 eV of the edge, that vertical distance falls to about 0.04 eV.", "The gap of these bands, 0.41 eV, is well under HSE06's, 1.46, but HSE06 can overstate the gaps of such compounds, so either may be the nearer.", "The real crystal may be a metal, without these band edges.", "The remaining notes are on the crystal's structure and ground state.", "A distortion to a lower symmetry shifts atoms by up to 0.10 Å, which is averaged out in the structure that is given.", "Without a U, the gap in r²SCAN of a compound with moments on an open d shell can be several times too narrow."]}, "run_times": {"this_property": ["r²SCAN single point with band energies, 7 runs (48 atoms, 54 k-points, spin-polarised): from 90 s (bands at 2 k-points) to 8.4 min (bands at 320 k-points) on 16 vCPUs, summing to 35 min.", "BoltzTraP2, band interpolation and Boltzmann transport (48 atoms, 8 bands, 630 irreducible k-points): 11 s on 4 vCPUs (AMD EPYC).", "Together these used 9.4 vCPU-hours."]}}